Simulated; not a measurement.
{"formula": "Sc6Zn5Sn", "space_group": "Cmmm", "property": "magnetic ground state among collinear orders", "method": {"name": "r²SCAN", "program": "dft", "known_error": "On metals with no moment on V to Ni or in an f shell in our tests, it told rightly whether a magnet has a net moment or is an antiferromagnet in 4 of 7, gave moments to 7 of 18 that have no magnetic order, and made weak magnets' moments several times too large. Its competing phases and elements may have used any of our builds. Put on one zero, their energies agreed within 0.13 meV per atom in nine of ten, but about one magnetic run in fifty ended in another state."}, "notes": ["The values leave out spin–orbit coupling."], "values": {"magnetic_order": "none", "kind_of_order_is_decided_in_this_method": true, "net_moment_μB_per_formula_unit": 0.0}, "structure": {"cell": {"a": 4.759, "b": 14.321, "c": 6.74}, "sites": [["Sc", "4k", 0, 0, 0.2396], ["Sc", "8n", 0, 0.3288, 0.2421], ["Zn", "2b", 0.5, 0, 0], ["Zn", "4i", 0, 0.1644, 0], ["Zn", "4j", 0, 0.1733, 0.5], ["Sn", "2c", 0.5, 0, 0.5]], "relaxed_in": "r²SCAN", "starting_structure": "a calculated one from the Alexandria database"}, "ground_state": {"method": "r²SCAN", "program": "dft", "energy_above_hull_meV_per_atom": 33}, "notes_on_the_results": {"notes": ["No lower state came from starting with parallel or opposed spins."]}}